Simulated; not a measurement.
{"material": "Si₀.₀₆₂₅Ge₀.₉₃₇₅/Zn₀.₃₁₂₅Mg₀.₆₈₇₅S₀.₈₇₅Te₀.₁₂₅ on Ge(110)", "family": "junctions between semiconductors of different families", "design": {"substrate": "Ge", "face": "110", "first": "Si0.0625Ge0.9375", "second": "Zn0.3125Mg0.6875S0.875Te0.125"}, "junction": "Si₀.₀₆₂₅Ge₀.₉₃₇₅/Zn₀.₃₁₂₅Mg₀.₆₈₇₅S₀.₈₇₅Te₀.₁₂₅ on Ge(110)", "substrate": "Ge", "face": "110", "method": "VASP. Each layer is strained to the substrate's lattice and relaxed in r²SCAN+rVV10. Its band edges are HSE06's, plus the shift that spin–orbit coupling gives the valence edge in r²SCAN. A superlattice of the two, relaxed in r²SCAN, lines them up. An alloy's conduction edge is the centre of its lowest unfolded valley. Its valence edge comes from the centre of its cell's three top levels, split again by the standard three-band formula, with its parents' calculated splitting under this strain and the cell's own strength of spin–orbit coupling.", "check_against_measurements": {"summary": "Against 14 measured junctions between families, the barrier for holes missed by 0.38 eV on average and by up to 0.75. Ten have germanium or its tin alloy as one side, six of them from one laboratory, and all ten steps came out too large in size. Only two join a III–V to a II–VI, and both came out about 0.2 eV too small. The other two, with silicon and copper chloride, came out 0.6 eV too small, and silicon-rich layers were left out of these rules after that was seen. Ten were measured on (001), where the offset depends on the interface's make-up, and all were calculated on (110). Barriers for electrons missed by 0.34 on average, their changes were no better than predicting none, and the gaps weren't scored.", "properties": {"barrier for holes": {"bar": "missed, with values 0.38 eV off on average against a bar of 0.34, though its error in a change is 0.17 where predicting no change has 0.49", "least_change_taken_as_resolved": "0.65 eV"}}, "failed": {"barrier for electrons": "an error in a change of 0.34 eV, against a bar of 0.17 and 0.33 for predicting no change"}}, "limits": "The atoms are at rest and the interfaces abrupt. Each layer is taken as coherent and uniform, whether or not it could be grown so. This method's gaps are mostly too small, by up to about 0.3 eV in cubic III–V compounds, 0.5 in cubic II–VI ones and 0.9 in ZnO, so it can close a narrow gap that is really open. Real interfaces between families mix and dope each other, which is left out. Against the centre of the top levels in cells of 256 atoms, in r²SCAN without spin–orbit coupling, an alloy's valence edge was mostly within 0.04 eV, but up to 0.12 too low in alloys of very unlike anions, whose highest, partly localised level lay up to 0.18 above it. The small cell also mixes the valleys, so the conduction edge can lie 0.3 eV above the cell's lowest level, and is then uncertain by about 0.1.", "definition": "A barrier is the step in energy that a carrier meets in passing from the first layer into the second, as the mean of the superlattice's two interfaces. For electrons it is the second layer's conduction edge less the first's, and for holes the first layer's valence edge less the second's.", "barriers_eV": {"HSE06": {"electrons": 0.293, "holes": 2.198}, "HSE06 with spin–orbit coupling": {"electrons": 0.293, "holes": 2.135}}, "alignment_as_calculated": "of type I, with both carriers in the first layer, though its smaller barrier is near enough to zero for the method's error to change the type", "first_layer": {"material": "Si0.0625Ge0.9375", "cell": "one special quasirandom structure of 32 atoms", "unstrained_a_by_Vegards_law_A": 5.637, "mean_strain_in_plane_percent": 0.23, "strain_along_growth_axis_percent": -0.13, "mean_tensile_stress_in_plane_GPa": 0.5, "mean_bond_lengths_A": {"Ge–Ge": 2.448, "Si–Ge": 2.41}, "band_gap_eV": {"HSE06": 0.823, "HSE06 with spin–orbit coupling": 0.74}, "HSE06_valleys_above_conduction_edge_eV": {"L": [0.0, 0.0, 0.04, 0.04], "Δ": [0.2, 0.2, 0.21], "Γ": [0.2], "X": [0.38, 0.35, 0.35]}, "splitting_of_top_two_valence_bands_from_its_parents_under_this_strain_eV": 0.018, "small_cells_own_highest_level_above_the_valence_edge_eV": 0.002, "structure_before_relaxing": {"cell_A": [[7.99, 0.0, 0.0], [0.0, 11.3, 0.0], [0.0, 0.0, 7.961]], "symbols": ["Ge", "Si", "Ge", "Ge", "Ge", "Ge", "Ge", "Ge", "Ge", "Ge", "Ge", "Ge", "Ge", "Ge", "Ge", "Si", "Ge", "Ge", "Ge", "Ge", "Ge", "Ge", "Ge", "Ge", "Ge", "Ge", "Ge", "Ge", "Ge", "Ge", "Ge", "Ge"], "positions_A": [[0.0, 0.0, 0.995], [0.0, 1.412, 2.985], [1.998, 2.825, 2.985], [1.998, 4.238, 0.995], [0.0, 0.0, 4.976], [0.0, 1.412, 6.966], [1.998, 2.825, 6.966], [1.998, 4.238, 4.976], [0.0, 5.65, 0.995], [0.0, 7.062, 2.985], [1.998, 8.475, 2.985], [1.998, 9.888, 0.995], [0.0, 5.65, 4.976], [0.0, 7.062, 6.966], [1.998, 8.475, 6.966], [1.998, 9.888, 4.976], [3.995, 0.0, 0.995], [3.995, 1.412, 2.985], [5.993, 2.825, 2.985], [5.993, 4.238, 0.995], [3.995, 0.0, 4.976], [3.995, 1.412, 6.966], [5.993, 2.825, 6.966], [5.993, 4.238, 4.976], [3.995, 5.65, 0.995], [3.995, 7.062, 2.985], [5.993, 8.475, 2.985], [5.993, 9.888, 0.995], [3.995, 5.65, 4.976], [3.995, 7.062, 6.966], [5.993, 8.475, 6.966], [5.993, 9.888, 4.976]]}, "structure_after_relaxing": {"cell_A": [[7.99, 0.0, 0.0], [0.0, 11.3, 0.0], [0.0, 0.0, 7.962]], "symbols": ["Ge", "Si", "Ge", "Ge", "Ge", "Ge", "Ge", "Ge", "Ge", "Ge", "Ge", "Ge", "Ge", "Ge", "Ge", "Si", "Ge", "Ge", "Ge", "Ge", "Ge", "Ge", "Ge", "Ge", "Ge", "Ge", "Ge", "Ge", "Ge", "Ge", "Ge", "Ge"], "positions_A": [[0.001, 0.022, 1.023], [0.004, 1.407, 2.99], [1.97, 2.801, 2.986], [1.993, 4.232, 1.0], [0.028, -0.001, 4.949], [0.005, 1.407, 6.962], [1.997, 2.824, 6.967], [1.993, 4.232, 4.972], [0.005, 5.656, 0.995], [0.005, 7.07, 2.99], [1.998, 8.497, 3.013], [1.993, 9.895, 0.999], [-0.0, 5.649, 4.976], [0.005, 7.071, 6.962], [1.993, 8.503, 6.939], [1.994, 9.895, 4.971], [3.995, -0.002, 0.996], [3.99, 1.407, 2.99], [6.02, 2.794, 2.99], [5.997, 4.232, 1.0], [3.968, -0.024, 4.975], [3.991, 1.407, 6.962], [5.993, 2.817, 6.962], [5.997, 4.232, 4.972], [3.99, 5.648, 1.0], [3.99, 7.07, 2.99], [5.993, 8.473, 2.986], [5.998, 9.895, 0.999], [3.995, 5.642, 4.972], [3.991, 7.07, 6.962], [5.997, 8.48, 6.966], [5.997, 9.895, 4.972]]}}, "second_layer": {"material": "Zn0.3125Mg0.6875S0.875Te0.125", "cell": "one special quasirandom structure of 32 atoms", "unstrained_a_by_Vegards_law_A": 5.658, "mean_strain_in_plane_percent": -0.14, "strain_along_growth_axis_percent": 0.27, "mean_tensile_stress_in_plane_GPa": 0.0, "mean_bond_lengths_A": {"Mg–S": 2.45, "Mg–Te": 2.697, "Zn–S": 2.366, "Zn–Te": 2.586}, "band_gap_eV": {"HSE06": 3.314, "HSE06 with spin–orbit coupling": 3.169}, "HSE06_valleys_above_conduction_edge_eV": {"Γ": [0.0], "X": [0.6, 0.6, 0.59], "Δ": [0.79, 0.79, 0.77], "L": [1.44, 1.44, 1.51, 1.51]}, "splitting_of_top_two_valence_bands_from_its_parents_under_this_strain_eV": 0.01, "small_cells_own_highest_level_above_the_valence_edge_eV": 0.164, "structure_before_relaxing": {"cell_A": [[7.99, 0.0, 0.0], [0.0, 11.3, 0.0], [0.0, 0.0, 8.008]], "symbols": ["Zn", "S", "Zn", "S", "Mg", "S", "Mg", "S", "Mg", "S", "Mg", "S", "Zn", "Te", "Mg", "S", "Mg", "S", "Zn", "Te", "Mg", "S", "Zn", "S", "Mg", "S", "Mg", "S", "Mg", "S", "Mg", "S"], "positions_A": [[0.0, 0.0, 1.001], [0.0, 1.412, 3.003], [1.998, 2.825, 3.003], [1.998, 4.238, 1.001], [0.0, 0.0, 5.005], [0.0, 1.412, 7.007], [1.998, 2.825, 7.007], [1.998, 4.238, 5.005], [0.0, 5.65, 1.001], [0.0, 7.062, 3.003], [1.998, 8.475, 3.003], [1.998, 9.888, 1.001], [0.0, 5.65, 5.005], [0.0, 7.062, 7.007], [1.998, 8.475, 7.007], [1.998, 9.888, 5.005], [3.995, 0.0, 1.001], [3.995, 1.412, 3.003], [5.993, 2.825, 3.003], [5.993, 4.238, 1.001], [3.995, 0.0, 5.005], [3.995, 1.412, 7.007], [5.993, 2.825, 7.007], [5.993, 4.238, 5.005], [3.995, 5.65, 1.001], [3.995, 7.062, 3.003], [5.993, 8.475, 3.003], [5.993, 9.888, 1.001], [3.995, 5.65, 5.005], [3.995, 7.062, 7.007], [5.993, 8.475, 7.007], [5.993, 9.888, 5.005]]}, "structure_after_relaxing": {"cell_A": [[7.99, 0.0, 0.0], [0.0, 11.3, 0.0], [0.0, 0.0, 8.023]], "symbols": ["Zn", "S", "Zn", "S", "Mg", "S", "Mg", "S", "Mg", "S", "Mg", "S", "Zn", "Te", "Mg", "S", "Mg", "S", "Zn", "Te", "Mg", "S", "Zn", "S", "Mg", "S", "Mg", "S", "Mg", "S", "Mg", "S"], "positions_A": [[-0.017, 0.069, 1.005], [0.038, 1.418, 2.962], [2.018, 2.771, 3.009], [2.061, 4.096, 1.072], [-0.001, 0.027, 4.987], [-0.018, 1.362, 7.039], [1.994, 2.8, 6.994], [1.97, 4.157, 4.916], [0.174, 5.561, 1.257], [-0.003, 7.038, 3.143], [1.948, 8.533, 3.032], [1.945, 10.012, 1.033], [-0.015, 5.429, 4.894], [0.023, 6.976, 6.98], [2.113, 8.675, 6.997], [2.012, 9.983, 4.973], [3.996, 0.092, 1.03], [3.978, 1.466, 3.041], [6.012, 2.659, 3.116], [5.941, 4.104, 0.989], [3.999, 0.051, 4.985], [4.03, 1.417, 6.982], [6.024, 2.672, 6.857], [6.021, 4.098, 4.972], [3.822, 5.788, 1.017], [3.957, 7.131, 3.036], [5.998, 8.495, 3.01], [6.033, 10.003, 1.053], [3.996, 5.619, 4.986], [3.977, 7.11, 6.983], [5.879, 8.641, 7.043], [5.979, 9.945, 4.981]]}}, "superlattice_before_relaxing": {"cell_A": [[7.99, 0.0, 0.0], [0.0, 11.3, 0.0], [0.0, 0.0, 31.97]], "symbols": ["Ge", "Si", "Ge", "Ge", "Ge", "Ge", "Ge", "Ge", "Ge", "Ge", "Ge", "Ge", "Ge", "Ge", "Ge", "Si", "Ge", "Ge", "Ge", "Ge", "Ge", "Ge", "Ge", "Ge", "Ge", "Ge", "Ge", "Ge", "Ge", "Ge", "Ge", "Ge", "Ge", "Si", "Ge", "Ge", "Ge", "Ge", "Ge", "Ge", "Ge", "Ge", "Ge", "Ge", "Ge", "Ge", "Ge", "Si", "Ge", "Ge", "Ge", "Ge", "Ge", "Ge", "Ge", "Ge", "Ge", "Ge", "Ge", "Ge", "Ge", "Ge", "Ge", "Ge", "Zn", "S", "Zn", "S", "Mg", "S", "Mg", "S", "Mg", "S", "Mg", "S", "Zn", "Te", "Mg", "S", "Mg", "S", "Zn", "Te", "Mg", "S", "Zn", "S", "Mg", "S", "Mg", "S", "Mg", "S", "Mg", "S", "Zn", "S", "Zn", "S", "Mg", "S", "Mg", "S", "Mg", "S", "Mg", "S", "Zn", "Te", "Mg", "S", "Mg", "S", "Zn", "Te", "Mg", "S", "Zn", "S", "Mg", "S", "Mg", "S", "Mg", "S", "Mg", "S"], "positions_A": [[0.001, 0.022, 1.023], [0.004, 1.407, 2.99], [1.97, 2.801, 2.986], [1.993, 4.232, 1.0], [0.028, 11.299, 4.949], [0.005, 1.407, 6.962], [1.997, 2.824, 6.967], [1.993, 4.232, 4.972], [0.005, 5.656, 0.995], [0.005, 7.07, 2.99], [1.998, 8.497, 3.013], [1.993, 9.895, 0.999], [7.99, 5.649, 4.976], [0.005, 7.071, 6.962], [1.993, 8.503, 6.939], [1.994, 9.895, 4.971], [3.995, 11.298, 0.996], [3.99, 1.407, 2.99], [6.02, 2.794, 2.99], [5.997, 4.232, 1.0], [3.968, 11.276, 4.975], [3.991, 1.407, 6.962], [5.993, 2.817, 6.962], [5.997, 4.232, 4.972], [3.99, 5.648, 1.0], [3.99, 7.07, 2.99], [5.993, 8.473, 2.986], [5.998, 9.895, 0.999], [3.995, 5.642, 4.972], [3.991, 7.07, 6.962], [5.997, 8.48, 6.966], [5.997, 9.895, 4.972], [0.001, 0.022, 8.984], [0.004, 1.407, 10.952], [1.97, 2.801, 10.947], [1.993, 4.232, 8.961], [0.028, 11.299, 12.91], [0.005, 1.407, 14.924], [1.997, 2.824, 14.928], [1.993, 4.232, 12.934], [0.005, 5.656, 8.957], [0.005, 7.07, 10.951], [1.998, 8.497, 10.974], [1.993, 9.895, 8.961], [7.99, 5.649, 12.938], [0.005, 7.071, 14.924], [1.993, 8.503, 14.901], [1.994, 9.895, 12.933], [3.995, 11.298, 8.957], [3.99, 1.407, 10.951], [6.02, 2.794, 10.952], [5.997, 4.232, 8.961], [3.968, 11.276, 12.937], [3.991, 1.407, 14.924], [5.993, 2.817, 14.924], [5.997, 4.232, 12.934], [3.99, 5.648, 8.961], [3.99, 7.07, 10.951], [5.993, 8.473, 10.948], [5.998, 9.895, 8.961], [3.995, 5.642, 12.933], [3.991, 7.07, 14.924], [5.997, 8.48, 14.928], [5.997, 9.895, 12.934], [7.973, 0.069, 16.928], [0.038, 1.418, 18.885], [2.018, 2.771, 18.933], [2.061, 4.096, 16.995], [7.989, 0.027, 20.91], [7.972, 1.362, 22.963], [1.994, 2.8, 22.917], [1.97, 4.157, 20.84], [0.174, 5.561, 17.181], [7.988, 7.038, 19.066], [1.948, 8.533, 18.955], [1.945, 10.012, 16.956], [7.975, 5.429, 20.817], [0.023, 6.976, 22.903], [2.113, 8.675, 22.92], [2.012, 9.983, 20.896], [3.996, 0.092, 16.954], [3.978, 1.466, 18.964], [6.012, 2.659, 19.039], [5.941, 4.104, 16.912], [3.999, 0.051, 20.908], [4.03, 1.417, 22.905], [6.024, 2.672, 22.781], [6.021, 4.098, 20.895], [3.822, 5.788, 16.94], [3.957, 7.131, 18.959], [5.998, 8.495, 18.934], [6.033, 10.003, 16.977], [3.996, 5.619, 20.91], [3.977, 7.11, 22.906], [5.879, 8.641, 22.967], [5.979, 9.945, 20.904], [7.973, 0.069, 24.952], [0.038, 1.418, 26.909], [2.018, 2.771, 26.956], [2.061, 4.096, 25.018], [7.989, 0.027, 28.934], [7.972, 1.362, 30.986], [1.994, 2.8, 30.941], [1.97, 4.157, 28.863], [0.174, 5.561, 25.204], [7.988, 7.038, 27.09], [1.948, 8.533, 26.979], [1.945, 10.012, 24.98], [7.975, 5.429, 28.841], [0.023, 6.976, 30.927], [2.113, 8.675, 30.944], [2.012, 9.983, 28.92], [3.996, 0.092, 24.977], [3.978, 1.466, 26.988], [6.012, 2.659, 27.063], [5.941, 4.104, 24.936], [3.999, 0.051, 28.931], [4.03, 1.417, 30.928], [6.024, 2.672, 30.804], [6.021, 4.098, 28.919], [3.822, 5.788, 24.964], [3.957, 7.131, 26.982], [5.998, 8.495, 26.957], [6.033, 10.003, 25.0], [3.996, 5.619, 28.933], [3.977, 7.11, 30.93], [5.879, 8.641, 30.99], [5.979, 9.945, 28.928]]}, "superlattice_after_relaxing": {"cell_A": [[7.99, 0.0, 0.0], [0.0, 11.3, 0.0], [0.0, 0.0, 31.97]], "symbols": ["Ge", "Si", "Ge", "Ge", "Ge", "Ge", "Ge", "Ge", "Ge", "Ge", "Ge", "Ge", "Ge", "Ge", "Ge", "Si", "Ge", "Ge", "Ge", "Ge", "Ge", "Ge", "Ge", "Ge", "Ge", "Ge", "Ge", "Ge", "Ge", "Ge", "Ge", "Ge", "Ge", "Si", "Ge", "Ge", "Ge", "Ge", "Ge", "Ge", "Ge", "Ge", "Ge", "Ge", "Ge", "Ge", "Ge", "Si", "Ge", "Ge", "Ge", "Ge", "Ge", "Ge", "Ge", "Ge", "Ge", "Ge", "Ge", "Ge", "Ge", "Ge", "Ge", "Ge", "Zn", "S", "Zn", "S", "Mg", "S", "Mg", "S", "Mg", "S", "Mg", "S", "Zn", "Te", "Mg", "S", "Mg", "S", "Zn", "Te", "Mg", "S", "Zn", "S", "Mg", "S", "Mg", "S", "Mg", "S", "Mg", "S", "Zn", "S", "Zn", "S", "Mg", "S", "Mg", "S", "Mg", "S", "Mg", "S", "Zn", "Te", "Mg", "S", "Mg", "S", "Zn", "Te", "Mg", "S", "Zn", "S", "Mg", "S", "Mg", "S", "Mg", "S", "Mg", "S"], "positions_A": [[-0.005, 0.128, 1.098], [0.012, 1.649, 2.983], [1.979, 3.039, 3.023], [2.005, 4.28, 0.928], [0.033, 11.508, 4.926], [0.009, 1.625, 6.941], [1.999, 3.047, 6.989], [1.991, 4.467, 5.0], [0.014, 5.645, 1.208], [0.005, 7.321, 2.992], [2.003, 8.754, 2.997], [2.015, 10.046, 0.909], [7.995, 5.894, 4.984], [0.009, 7.303, 6.973], [1.995, 8.732, 6.956], [1.994, 10.102, 4.982], [4.005, 11.451, 1.113], [3.99, 1.658, 3.024], [6.018, 3.014, 3.032], [5.995, 4.282, 0.953], [3.969, 11.473, 4.968], [3.99, 1.624, 6.942], [5.995, 3.035, 6.959], [6.006, 4.47, 4.986], [3.991, 5.698, 1.094], [3.998, 7.321, 2.95], [5.995, 8.731, 2.974], [5.98, 10.033, 0.906], [3.997, 5.872, 4.944], [3.991, 7.3, 6.947], [6.001, 8.706, 6.994], [6.004, 10.104, 4.99], [0.003, 0.251, 8.975], [-0.0, 1.648, 10.932], [1.973, 3.031, 10.991], [1.995, 4.453, 8.99], [0.031, 11.52, 12.858], [0.009, 1.431, 14.974], [1.999, 2.859, 14.86], [1.987, 4.477, 12.996], [0.005, 5.87, 8.948], [-0.002, 7.272, 10.944], [1.998, 8.685, 10.981], [1.996, 10.119, 8.981], [7.987, 5.901, 12.96], [0.04, 7.218, 15.014], [1.985, 8.665, 14.778], [1.993, 10.149, 12.889], [3.995, 11.528, 8.945], [3.998, 1.646, 10.925], [6.02, 3.04, 10.945], [5.998, 4.454, 8.949], [3.957, 11.51, 12.886], [3.977, 1.43, 14.983], [5.981, 2.782, 14.712], [6.0, 4.47, 12.94], [3.992, 5.866, 8.942], [3.994, 7.264, 10.949], [5.99, 8.68, 10.981], [5.997, 10.121, 8.993], [3.995, 5.892, 12.975], [3.954, 7.235, 15.035], [6.004, 8.584, 14.875], [5.991, 10.133, 12.957], [7.982, -0.049, 16.888], [0.023, 1.193, 18.943], [1.975, 2.54, 18.93], [1.998, 3.952, 17.01], [7.979, -0.198, 20.947], [7.958, 1.147, 22.983], [1.963, 2.586, 22.911], [1.973, 3.935, 20.838], [0.206, 5.603, 17.007], [8.011, 6.817, 19.078], [1.961, 8.297, 18.953], [1.917, 9.774, 16.923], [7.989, 5.215, 20.815], [0.023, 6.788, 22.89], [2.122, 8.48, 22.911], [2.016, 9.782, 20.876], [3.996, -0.173, 17.005], [3.971, 1.27, 18.979], [6.017, 2.437, 19.054], [5.984, 4.052, 17.013], [3.999, -0.142, 20.924], [4.017, 1.221, 22.921], [6.019, 2.472, 22.805], [6.029, 3.885, 20.911], [3.78, 5.627, 17.055], [3.964, 6.913, 19.093], [6.017, 8.23, 18.934], [6.07, 9.762, 16.967], [4.001, 5.371, 20.988], [3.972, 6.903, 22.939], [5.867, 8.433, 22.921], [5.967, 9.739, 20.867], [7.97, -0.151, 24.968], [0.032, 1.187, 26.926], [2.002, 2.542, 26.898], [2.05, 3.896, 24.984], [7.973, -0.171, 28.979], [7.915, 1.31, 30.977], [1.977, 2.676, 30.867], [1.96, 3.948, 28.763], [0.18, 5.382, 25.188], [8.009, 6.861, 27.08], [1.974, 8.356, 26.947], [1.961, 9.819, 24.959], [7.968, 5.198, 28.79], [-0.0, 6.828, 30.829], [2.186, 8.435, 30.87], [2.023, 9.807, 28.889], [4.012, -0.098, 24.988], [3.971, 1.253, 27.016], [6.009, 2.432, 27.071], [5.953, 3.905, 24.959], [4.01, -0.113, 29.004], [4.07, 1.351, 30.998], [6.018, 2.796, 31.022], [6.025, 3.895, 28.898], [3.823, 5.57, 24.969], [3.957, 6.919, 26.992], [6.0, 8.276, 26.892], [6.026, 9.788, 24.954], [4.004, 5.336, 28.883], [4.003, 6.797, 30.911], [5.811, 8.448, 30.845], [5.964, 9.766, 28.821]]}, "run_times": ["r²SCAN+rVV10 relaxation of a strained layer in VASP, 2 runs (32 atoms): 1,799 to 5,555 s each on 16 vCPUs (AMD EPYC, Intel Xeon).", "r²SCAN and HSE06 levels of a strained layer in VASP, 2 runs (32 atoms): 991 to 3,511 s each on 16 vCPUs (AMD EPYC, Intel Xeon).", "r²SCAN levels of a strained layer, without and with spin–orbit coupling, in VASP, 2 runs (32 atoms): 842 to 944 s each on 16 vCPUs (AMD EPYC, Intel Xeon).", "r²SCAN relaxation of the superlattice in VASP (128 atoms): 5,294 s on 60 vCPUs (Intel Xeon)."]}